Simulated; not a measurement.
{"formula": "Ba2Pd4Sn3", "space_group": "Cmce", "property": "Bader charges", "method": {"name": "r²SCAN, with Bader's analysis of the density", "program": "our DFT code", "known_error": "In our tests on over 100 crystals, our DFT code's and VASP's mean charges of an element differed by 0.01 e in the median, and by about 0.3 e at most, in perchlorates, where our DFT code's match a calculation with all the electrons."}, "notes": ["Sites are numbered by element in the order of the structure's list, and are given only where an element's atoms differ by 0.05 e or more.", "A Bader charge is not an oxidation state: in a salt it's usually smaller, and in an alloy it also counts how the atoms share the space.", "Our own script averages the atoms' charges, and gives any maximum of the density on a bond between two like atoms of a non-metal or metalloid to those atoms.", "Electrons between the atoms, as in an electride, count as an atom's unless the density has a maximum there.", "The values leave out spin–orbit coupling."], "values": {"mean_charges_e": {"Ba": 1.2, "Pd": -0.69, "Sn": 0.12}, "charges_of_unlike_sites_e": {"Pd1": -0.66, "Pd2": -0.72, "Sn1": -0.04, "Sn2": 0.2}, "mean_basin_volumes_Å3": {"Ba": 24.8, "Pd": 22.3, "Sn": 23.7}}, "structure": {"cell": {"a": 6.581, "b": 16.892, "c": 7.559}, "sites": [["Ba", "8f", 0, 0.1012, 0.42], ["Pd", "8e", 0.25, 0.4268, 0.25], ["Pd", "8f", 0, 0.1729, 0.0067], ["Sn", "4a", 0, 0, 0], ["Sn", "8e", 0.25, 0.264, 0.25]], "relaxed_in": "r²SCAN", "starting_structure": "a calculated one from the Alexandria database"}, "ground_state": {"method": "r²SCAN", "program": "our DFT code", "energy_above_hull_meV_per_atom": 87, "magnetic_order": "none"}, "run_times": {"this_property": ["Our DFT code, r²SCAN single point with Bader charges (18 atoms, 216 k-points): 16 s on 16 vCPUs (AMD EPYC)."]}}